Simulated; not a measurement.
{"formula": "Tl2Ag2Se3S", "space_group": "C2", "property": "band gap", "method": {"name": "HSE06, without phonons or spin–orbit coupling, but for the values that name the coupling", "program": "dft", "known_error": "In our tests on 80 compounds of Cu or Ag, HSE06 missed the measured gap by 0.35 eV on average, and was usually too narrow."}, "notes": ["The change that spin–orbit coupling makes to the gap is from HSE06 made self-consistent with it.", "The remaining notes are on the crystal's structure and ground state.", "r²SCAN+rVV10 puts Cu's and Ag's filled d levels too high, so such a compound's gap is typically 0.6 to 1.1 eV too narrow, and can close."], "caution": "Some of these results are doubtful; see the notes after them.", "values": {"band_gap_eV": 0.15, "gap_type": "direct", "valence_top_at": "Γ", "conduction_bottom_at": "Γ", "least_direct_gap_eV": 0.15, "band_gap_with_spin_orbit_eV": 0.11, "least_direct_gap_with_spin_orbit_eV": 0.11}, "structure": {"cell": {"a": 13.39, "b": 6.126, "c": 6.019, "beta": 116.51}, "sites": [["Tl", "4c", 0.1262, 0, 0.3696], ["Ag", "4c", 0.115, 0.5022, 0.8202], ["Se", "2a", 0, 0.7318, 0], ["Se", "4c", 0.256, 0.7673, 0.7724], ["S", "2b", 0, 0.2339, 0.5]], "relaxed_in": "r²SCAN+rVV10", "starting_structure": "a calculated one from the Open Quantum Materials Database"}, "ground_state": {"method": "r²SCAN+rVV10", "program": "dft", "energy_above_hull_meV_per_atom": 29, "band_gap_eV": 0.0, "band_gap_with_spin_orbit_eV": 0.0, "magnetic_order": "none"}, "notes_on_the_results": {"notes": ["In so narrow a gap the coupling may have inverted the bands, which this calculation doesn't check."]}, "run_times": {"this_property": ["HSE06 single point with band energies, 9 runs (8 atoms): from 22 s (32 k-points, bands at 5 k-points) to 76 s (75 k-points, bands at 5 k-points) on 16 vCPUs (Intel Xeon), summing to 6.5 min.", "HSE06 single point, 3 runs (8 atoms): from 15 s (32 k-points) to 20 s (42 k-points) on 16 vCPUs, summing to 51 s.", "HSE06+SOC single point with band energies, 4 runs (8 atoms, 42 k-points): from 3.9 min (bands at 1 k-point) to 9.7 min (bands at 5 k-points) on 16 vCPUs (Intel Xeon), summing to 24 min.", "Together these used 8.5 vCPU-hours."]}}